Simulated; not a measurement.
{"formula": "CdCr2S4", "space_group": "Fd-3m", "property": "the electronic and static permittivities, Born charges and optical vibrations at Γ", "method": {"name": "the dielectric response, starting from the crystal as relaxed in r²SCAN+D3", "program": "our DFT code", "run_in": "r²SCAN+D3, with HSE06's ε∞", "as_run": ["Our DFT code calculated the vibrations at Γ and the Born charges in r²SCAN+D3, from the forces and the Berry phases with atoms moved, for the relaxed crystal, in its magnetic order. Perturbation theory here doesn't take that functional with spin, so the electronic permittivity is HSE06's, on the same structure. In our tests HSE06's electronic permittivity was 5% below the measured one in MnO, and 7 to 25% below PBEsol+U's in four oxides."], "by_quantity": ["birefringence: HSE06, on the structure from r²SCAN+D3, of the electrons alone, at long wavelengths; in size", "electronic permittivity: HSE06, on the structure from r²SCAN+D3", "refractive index: HSE06, on the structure from r²SCAN+D3, of the electrons alone, at long wavelengths"], "in_general": "Perturbation theory gives the electronic permittivity and, except in most magnets, the Born charges. Where it can't take the ground state's functional, another stands in. Harmonic vibrations give the ions' part. Against measurements, r²SCAN's electronic permittivity was typically 5% off (HSE06's 2%), at worst 31% high or 66% low, and the top frequency 3%. Across 120 crystals, r²SCAN's static permittivity was typically 4% off below 20, and 21% above. Our DFT code gives the electrons' response and force constants. A repeat uses VASP. Our own scripts take slopes where runs give only forces or Berry phases, impose symmetry and sum rules, find the modes, and apply Gonze and Lee's formulas."}, "notes": ["Our DFT code calculated the vibrations at Γ and the Born charges in r²SCAN+D3, from the forces and the Berry phases with atoms moved, for the relaxed crystal, in its magnetic order. Perturbation theory here doesn't take that functional with spin, so the electronic permittivity is HSE06's, on the same structure. In our tests HSE06's electronic permittivity was 5% below the measured one in MnO, and 7 to 25% below PBEsol+U's in four oxides."], "caution": "Some of these results are doubtful; see the notes after them.", "structure": {"origin_choice": 2, "cell": {"a": 10.225}, "sites": [["Cd", "8a", 0.125, 0.125, 0.125], ["Cr", "16d", 0.5, 0.5, 0.5], ["S", "32e", 0.265, 0.265, 0.265]], "relaxed_in": "r²SCAN+D3", "starting_structure": "a measured one from the Crystallography Open Database"}, "values": {"electronic_permittivity": "7.33 (in HSE06, on the structure from r²SCAN+D3)", "static_permittivity": 10.2, "refractive_index": "2.707 (in HSE06, on the structure from r²SCAN+D3)", "birefringence": "0 (in HSE06, on the structure from r²SCAN+D3)", "lowest_optical_vibration_at_Γ_in_cm⁻¹": "98 (in r²SCAN+D3)", "highest_vibration_at_Γ_without_the_longitudinal_shift_in_cm⁻¹": "396 (in r²SCAN+D3)", "highest_vibration_at_Γ_with_the_longitudinal_shift_in_cm⁻¹": 396}, "notes_on_the_results": {"notes": ["Electronic permittivity ε∞, with the ions held: 7.33. Well below the gap and above the vibrations, the mean gives a refractive index of 2.707.", "Born charges in e, as means over directions: Cd +2.26, Cr +2.28 (principal values +1.49, +1.49 and +3.86), S −1.70.", "Static permittivity, with the ions free and the cell held: 10.2. Of the 2.88 that the ions add to the mean, 1.73 comes from the vibration at 320 cm⁻¹ (kinetic energy 52% Cr and 48% S), 0.64 from that at 103 cm⁻¹ (52% Cd, 25% S and 23% Cr) and 0.33 from that at 376 cm⁻¹ (67% S and 31% Cr). The polar vibrations' mean frequency, weighted by what each adds and taken over inverse squares, is 187 cm⁻¹.", "Optical vibrations at Γ, without the longitudinal shift, in cm⁻¹: 98 (×3), 103* (×3), 130 (×3), 208 (×2), 236 (×3), 251* (×3), 256 (×2), 281 (×3), 302 (×2), 302 (×3), 309, 320* (×3), 350 (×3), 376* (×3), 387, 396. Those marked * are infrared-active. The lowest one's kinetic energy is 92% Cd, and the highest one's 100% S. With the field that a long polar wave brings, the polar vibrations reach 392 cm⁻¹ at most, so the highest frequency is still the 396 of one that isn't polar.", "For comparison, the crystal was relaxed again and calculated wholly in PBEsol, with a U of 2.8 eV on Cr, without dispersion forces. Its volume there is 0.1% larger. That gives a mean electronic permittivity of 9.35 and a static one of 11.6, with the lowest vibration at 95 cm⁻¹."], "on_the_method": {"caveats": ["D3's coefficients change steeply with this crystal's size, which may have given it a false cell, energy, modulus or magnetic order."]}}, "run_times": {"this_calculation": ["Our DFT code, r²SCAN+D3 finite-difference Γ-point phonons with their ground state (14 atoms, 5×5×5 k-mesh, spin-polarised): 43 s on 16 vCPUs (AMD EPYC).", "Our DFT code, r²SCAN+D3 single point with Berry-phase polarisation, 2 runs (14 atoms, 5×5×5 k-mesh, spin-polarised): 1.7 to 3.8 min each on 4 vCPUs (Intel Xeon).", "Our DFT code, r²SCAN+D3 single point with Berry-phase polarisation, 3 runs (14 atoms, 5×5×5 k-mesh, spin-polarised): 58 to 88 s each on 16 vCPUs (Intel Xeon), summing to 3.7 min.", "Our DFT code, HSE06 single point (14 atoms, 3×3×3 k-mesh, spin-polarised): 52 s on 16 vCPUs (Intel Xeon).", "Our DFT code, HSE06 DFPT permittivity and Born charges with their ground state (14 atoms, 3×3×3 k-mesh, 6×6×6 k-mesh for the field's response in a reduced basis, 2×2×2 k-mesh for the exact exchange in that response, spin-polarised): 12 min on 32 vCPUs (Intel Xeon).", "Our DFT code, PBEsol+U single point, 2 runs (14 atoms, spin-polarised): 16 s (4×4×4 k-mesh) and 22 s (5×5×5 k-mesh) on 4 vCPUs (AMD EPYC).", "Our DFT code, PBEsol+U relaxation (14 atoms, 4×4×4 k-mesh, spin-polarised, 3 steps): 35 s on 4 vCPUs (AMD EPYC).", "Our DFT code, PBEsol+U single point with band energies, 3 runs (14 atoms, 5×5×5 k-mesh, spin-polarised): from 27 s (bands at 6 k-points) to 39 s (bands at 21 k-points) on 4 vCPUs, summing to 98 s.", "Our DFT code, PBEsol+U DFPT Γ-point phonons, permittivity and Born charges with their ground state (14 atoms, 5×5×5 k-mesh, 8×8×8 k-mesh for the field's response in a reduced basis, spin-polarised): 4.2 min on 16 vCPUs (AMD EPYC).", "Together these used 9.2 vCPU-hours."]}}